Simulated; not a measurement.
{"formula": "C19H16F4O", "space_group": "P-1", "property": "relaxed structure and formation energy", "method": {"name": "r²SCAN+rVV10", "program": "dft", "known_error": "On molecular and organic crystals with hydrogen in our tests, none with a Hubbard U, it put 14 formation energies 0.1 eV per atom below their measured enthalpies, and made volumes 5% too small, on average. Its competing phases and elements may have used any of our builds. Put on one zero, their energies agreed within 0.13 meV per atom in nine of ten, but about one magnetic run in fifty ended in another state."}, "notes": ["The hull is built from a list of measured and predicted phases of these elements, in the same method. Most of those were relaxed by a learned potential and then loosely by DFT, which in a few left the potential's cell as it was.", "The formation energy leaves out zero-point energy, which matters with so much hydrogen.", "The cohesive energy is relative to free atoms, and not to free molecules.", "An organic compound can lie far above the hull and still keep, since its bonds change only over high barriers.", "The groups are judged by their atoms' distances, and leave out bonds to metals.", "A label such as C1 counts that element's sites, in the structure's order.", "The formation energy is relative to graphite, H₂ molecules, O₂ molecules and F₂ molecules.", "Our list of phases has no other structure of this formula, so none was compared.", "In a crystal of molecules, the gap in r²SCAN+rVV10 was typically 35 to 45% narrower than by G₀W₀ in our tests."], "values": {"formation_energy_eV_per_atom": -0.228, "energy_above_hull_meV_per_atom": 277, "cohesive_energy_eV_per_atom": 4.98, "band_gap_eV": 2.84, "gap_is_direct": false, "least_direct_gap_eV": 2.92, "density_g_per_cm3": 1.46, "volume_Å3_per_atom": 9.54, "magnetic_order": "none", "covalent_groups_of_non_metals_per_formula_unit": {"C19H16F4O": 1}, "dimensions_of_bonding": 0, "is_polar": false, "nearest_neighbours_Å": {"C–H": 1.08, "C–C": 1.21, "C–F": 1.33, "C–O": 1.33}, "neighbours": {"C1, C4, C5, C7 and C9": "1 H at 1.08 Å and 2 C at 1.39 to 1.41 Å (C–C–C 120°)", "C2 and C10": "3 C at 1.40 to 1.41 Å", "C3 and C6": "2 C (1 at 1.21 and 1 at 1.40 to 1.41 Å) (177 to 178° apart)", "C8, C12, C14 and C18": "1 F at 1.33 to 1.34 Å and 2 C at 1.37 to 1.40 Å", "C11": "3 H at 1.09 Å and 1 C at 1.52 Å", "C13, C16 and C17": "2 H at 1.09 to 1.10 Å (106 to 107° apart) and 2 C at 1.51 to 1.53 Å (C–C–C 110 to 115°)", "C15": "1 O at 1.33 Å and 2 C at 1.40 Å", "C19": "2 H at 1.09 Å (110° apart), 1 O at 1.45 Å and 1 C at 1.51 Å (O–C–C 104°)", "H1, H2, H3, H4, H5, H6, H7, H8, H9, H10, H11, H12, H13, H14, H15 and H16": "1 C at 1.08 to 1.10 Å", "O": "2 C at 1.33 and 1.45 Å (123° apart)", "F1, F2, F3 and F4": "1 C at 1.33 to 1.34 Å"}, "lowest_mixture_of_other_formulas": [{"formula": "C", "share_of_atoms": 0.412}, {"formula": "CH4", "space_group": "I-43m", "share_of_atoms": 0.312, "formation_energy_eV_per_atom": -0.258, "structure_is_from": "the Materials Project"}, {"formula": "(H3O)(HF)3F", "space_group": "P-1", "share_of_atoms": 0.275, "formation_energy_eV_per_atom": -1.541, "structure_is_from": "the Materials Project"}], "energy_above_that_mixture_meV_per_atom": 277}, "structure": {"cell": {"a": 8.32, "b": 10.146, "c": 10.323, "alpha": 64.17, "beta": 76.81, "gamma": 86.6}, "sites": [["C", "2i", 0.0181, 0.0318, 0.1479], ["C", "2i", 0.0125, 0.0611, 0.7], ["C", "2i", 0.0683, 0.8058, 0.3549], ["C", "2i", 0.0599, 0.8364, 0.903], ["C", "2i", 0.123, 0.019, 0.6011], ["C", "2i", 0.1386, 0.6927, 0.4064], ["C", "2i", 0.1661, 0.7943, 0.8036], ["C", "2i", 0.1895, 0.462, 0.6097], ["C", "2i", 0.1975, 0.8858, 0.6529], ["C", "2i", 0.2224, 0.5626, 0.4606], ["C", "2i", 0.2578, 0.4268, 0.0339], ["C", "2i", 0.2726, 0.3335, 0.6623], ["C", "2i", 0.2793, 0.2886, 0.1681], ["C", "2i", 0.3471, 0.526, 0.3664], ["C", "2i", 0.3956, 0.2975, 0.5671], ["C", "2i", 0.4047, 0.1863, 0.1327], ["C", "2i", 0.4154, 0.0511, 0.2738], ["C", "2i", 0.4307, 0.3992, 0.4178], ["C", "2i", 0.4712, 0.063, 0.7472], ["H", "2i", 0.036, 0.7653, 0.0205], ["H", "2i", 0.1031, -0.0005, 0.0715], ["H", "2i", 0.1468, 0.0916, 0.4841], ["H", "2i", 0.1598, 0.2285, 0.2247], ["H", "2i", 0.1656, 0.4945, 0.0664], ["H", "2i", 0.2243, 0.6903, 0.8433], ["H", "2i", 0.2168, 0.4006, 0.9542], ["H", "2i", 0.2806, 0.853, 0.576], ["H", "2i", 0.2919, 0.9987, 0.3288], ["H", "2i", 0.3168, 0.3185, 0.2471], ["H", "2i", 0.3428, 0.0218, 0.7936], ["H", "2i", 0.3739, 0.4921, 0.9773], ["H", "2i", 0.3673, 0.1546, 0.0545], ["H", "2i", 0.4562, 0.0841, 0.3496], ["H", "2i", 0.4739, 0.7563, 0.9224], ["H", "2i", 0.4895, 0.8927, 0.1848], ["O", "2i", 0.4864, 0.1796, 0.5988], ["F", "2i", 0.0726, 0.4888, 0.7064], ["F", "2i", 0.2306, 0.2441, 0.8073], ["F", "2i", 0.3893, 0.6178, 0.223], ["F", "2i", 0.4481, 0.6283, 0.6762]], "relaxed_in": "r²SCAN+rVV10", "before_relaxation": {"source": "a measured one from the Crystallography Open Database", "space_group": "P-1", "cell": {"a": 8.514, "b": 10.454, "c": 10.6, "alpha": 63.23, "beta": 76.62, "gamma": 85.02}, "sites": [["C", "2i", 0.0118, 0.0302, 0.152], ["C", "2i", 0.017, 0.0591, 0.6987], ["C", "2i", 0.0633, 0.8057, 0.3586], ["C", "2i", 0.064, 0.8387, 0.9007], ["C", "2i", 0.1244, 0.015, 0.6036], ["C", "2i", 0.132, 0.6949, 0.4089], ["C", "2i", 0.168, 0.7948, 0.8057], ["C", "2i", 0.1878, 0.464, 0.6076], ["C", "2i", 0.1977, 0.883, 0.6577], ["C", "2i", 0.218, 0.5637, 0.4624], ["C", "2i", 0.2614, 0.4176, 0.0367], ["C", "2i", 0.2713, 0.3372, 0.6593], ["C", "2i", 0.2807, 0.2803, 0.1704], ["C", "2i", 0.34, 0.5285, 0.37], ["C", "2i", 0.393, 0.3033, 0.5655], ["C", "2i", 0.4035, 0.1767, 0.1374], ["C", "2i", 0.4142, 0.0427, 0.2775], ["C", "2i", 0.4242, 0.4034, 0.42], ["C", "2i", 0.47, 0.0688, 0.7428], ["H", "2i", 0.047, 0.778, 0], ["H", "2i", 0.09, 0.003, 0.088], ["H", "2i", 0.141, 0.074, 0.502], ["H", "2i", 0.172, 0.223, 0.222], ["H", "2i", 0.185, 0.479, 0.063], ["H", "2i", 0.218, 0.701, 0.845], ["H", "2i", 0.22, 0.396, 0.966], ["H", "2i", 0.271, 0.852, 0.591], ["H", "2i", 0.304, 0.993, 0.325], ["H", "2i", 0.314, 0.301, 0.243], ["H", "2i", 0.359, 0.032, 0.779], ["H", "2i", 0.367, 0.474, 0.989], ["H", "2i", 0.369, 0.151, 0.067], ["H", "2i", 0.443, 0.068, 0.347], ["H", "2i", 0.488, 0.772, 0.909], ["H", "2i", 0.496, 0.897, 0.197], ["O", "2i", 0.4853, 0.186, 0.5971], ["F", "2i", 0.0718, 0.4899, 0.7036], ["F", "2i", 0.2319, 0.2478, 0.8025], ["F", "2i", 0.379, 0.6209, 0.2282], ["F", "2i", 0.4564, 0.6232, 0.6739]]}}, "measured": ["Measured at 120 K: a = 8.514 Å, b = 10.454 Å, c = 10.600 Å, α = 63.23°, β = 76.62° and γ = 85.02° (Smith et al., Journal of Materials Chemistry, 2004; COD 7204774). The relaxed volume is 6.9% smaller. In the measured cell, the relaxed fractional coordinates put every atom but H within 0.11 Å of its measured place, and every H within 0.23 Å. A measured place of H is often rough, above all where it was found with X-rays, which hardly see H and put it too near the atom that it is bonded to."], "notes_on_the_results": {"notes": ["DFT reaches this structure both by itself and after a learned potential has taken the relaxation's first steps. No distortion of lower symmetry was looked for, except any that an order of spins or orbitals brings, so the crystal may be unstable against one.", "Its volume ends 7% smaller than in the measured structure from which it began. The calculation leaves out thermal and zero-point expansion.", "The strongest bonds, judged by their lengths, form separate C₁₉H₁₆OF₄ groups, and the shortest contact between those is H–H at 2.26 Å. Between atoms other than H it is C–F at 3.17 Å.", "No moments survive from a start with parallel spins.", "The band gap is indirect, from the zone-boundary point k = (0, 0.5, 0) to the zone-boundary point k = (0.5, 0, 0). The least direct gap lies at a point near k = (−0.33, 0.33, 0.08). Here k is in the reciprocal axes of the conventional cell."]}, "run_times": {"relaxation_and_ground_state": ["The learned potential PET-MAD, first guess at the structure, which DFT may not use (80 atoms): 48 s on 4 vCPUs (Intel Xeon).", "r²SCAN+rVV10 single point, 2 runs (80 atoms, 12 k-points, spin-polarised): 23 to 24 s each on 16 vCPUs (Intel Xeon).", "r²SCAN+rVV10 relaxation, 5 runs (80 atoms): from 38 s (12 k-points, 2 steps) to 90 s (12 k-points, 14 steps) on 16 vCPUs (Intel Xeon), summing to 5.3 min.", "r²SCAN+rVV10 single point with band energies, 3 runs (80 atoms, 12 k-points): from 36 s (bands at 44 k-points) to 82 s (bands at 70 k-points) on 16 vCPUs (Intel Xeon), summing to 2.6 min.", "Together these used 2.4 vCPU-hours."]}}